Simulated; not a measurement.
{"material": "amorphous SiO₂/largely crystalline HfO₂ with an oxide layer of 50% Bi and 50% Ca", "family": "dipole layers between amorphous silica and largely crystalline hafnia", "design": {"dopant": "Ca", "codopant": "Bi", "share": 50}, "added_cations_1e14_per_cm2": {"Bi": 3.63, "Ca": 3.63}, "method": "Learned potentials made this structure. NEP89 quenched the two films, and PET-MAD relaxed them, and then, with every mass set to 25 u, melted the middle of the stack at 5000 K, held it at 3200 K for 4.5 ps, cooled it to 1400 K in 9 ps and then to 100 K, and relaxed it. r²SCAN at 500 eV (PAW, Γ point, dipole correction) then relaxed it for up to 12 steps, towards 0.12 eV/Å. Atoms tagged 0 stayed where the potentials put them, and those tagged 2 moved as one body. The undoped stacks' and crystalline oxides' values were calculated beforehand in the DFT code, with the same PAW files. A threshold shift is the vacuum step of a blank, which is the same stack with a layer of HfO₂, less this stack's.", "check_against_measurements": "This method missed its check: for six elements, differences between mean shifts were 0.32 V off, where 0.25 was allowed and predicting no change gives 0.44. That supports a large change's direction, and not its size. The other quantities are unchecked. No measured shift was compared for Bi. No measured shift was compared for Ca.", "limits": "There is no silicon channel, gate metal or fixed charge, and the layer was put at the interface by hand. The potentials have no explicit long-range electrostatics. PET-MAD's energies favour large dipoles more than r²SCAN's do, so it probably exaggerates differences between layers. The slab's free faces can set its gap. The melt's height is fixed by an assumed volume for each oxide, which the added thickness mostly repeats.", "note": "This is one small glass. Its step scatters from glass to glass by 0.6 to 1.2 V, depending on the layer, so only the mean of many is a prediction. A state's shares are as the DFT code divides it among the atoms, and another division would give other shares.", "zero_of_the_shifts": "The blank only adds HfO₂ to HfO₂, which should shift nothing, yet its vacuum step lies 0.26 ± 0.05 V from that of the stack with no layer, for an unknown cause. So the zero of these shifts is unsure by about that much, and those from the blank were mostly more negative than the measured ones.", "threshold_shift_of_all_cells_V": {"mean": -0.897, "standard_error": 0.081, "cells": 127, "mean_from_the_stack_with_no_layer": -0.626}, "r2SCAN": {"vacuum_step_hafnia_less_silica_eV": -1.37, "slab_gap_eV": 3.885, "highest_filled_state_shares": {"O": 0.85, "Si": 0.0, "Hf": 0.03, "Bi": 0.1, "Ca": 0.01}, "lowest_empty_state_shares": {"O": 0.4, "Si": 0.03, "Hf": 0.0, "Bi": 0.56, "Ca": 0.01}, "threshold_shift_V": 0.622, "largest_force_left_eV_per_angstrom": 0.098, "dopants": {"Bi": {"effective_coordination_number": 3.64, "oxygen_bond_angstrom": 2.205, "share_of_its_oxygens_on_Si": 0.29, "share_of_its_oxygens_on_Hf": 0.65}, "Ca": {"effective_coordination_number": 4.75, "oxygen_bond_angstrom": 2.378, "share_of_its_oxygens_on_Si": 0.4, "share_of_its_oxygens_on_Hf": 0.53}}, "Si_O_Si_bridges": 44, "oxygens_on_one_Si": 8, "O_O_bonds": 0}, "structure_from_the_learned_potentials": {"cell_angstrom": [10.5, 10.5, 29.0], "elements": "O Si Si O Si Si O O O O O O O O Si Si O Si O O Si O Si O O O O O O O O O Si Si Si Si O Si O O O O O O O O O Si Si Si O O Si O Si Si Si O O Si O Si O O O O O O O O Si O O O O Hf O Hf Hf O O Hf O O Hf O O O O O O O O O Hf O O O O Hf Hf O Hf Hf Hf O O Hf O Hf O O Hf Hf Hf O Hf O Hf Hf O Hf O O O O O O O O O O O O Hf O O Hf O O Hf Hf O O O Bi O Ca O Bi O O O Bi Ca O O Ca O O Bi Ca", "tags": "001111010100100111101010100001111000001110011111100001000101111000001001212112212111211222221112121212211222212222211212111111122121111222211212111111111111111111", "positions_angstrom": [[3.792, 8.636, 7.621], [7.759, 6.128, 5.888], [9.807, 1.247, 9.48], [8.426, 6.052, 13.331], [0.122, 8.724, 8.965], [2.103, 9.628, 11.089], [2.529, 9.743, 5.692], [3.924, 5.34, 9.795], [0.84, 8.974, 7.495], [9.718, 7.357, 8.976], [9.82, 1.981, 8.024], [0.315, 0.647, 6.004], [1.194, 8.607, 10.216], [5.934, 2.507, 5.598], [5.158, 8.145, 8.362], [7.737, 4.588, 13.421], [7.704, 3.768, 11.976], [3.188, 1.212, 9.04], [4.929, 1.588, 12.132], [5.305, 6.587, 7.98], [1.018, 1.724, 11.888], [7.894, 6.068, 7.499], [4.814, 5.431, 11.144], [7.062, 10.428, 5.552], [6.459, 3.008, 9.738], [6.581, 5.103, 5.44], [7.075, 1.338, 7.75], [5.059, 8.904, 5.315], [7.426, 7.683, 5.479], [4.999, 8.302, 9.944], [3.257, 8.899, 11.997], [6.226, 0.36, 10.024], [7.374, 4.192, 10.431], [0.003, 4.905, 6.027], [1.467, 10.311, 6.777], [2.9, 5.617, 5.821], [6.392, 8.9, 7.62], [5.436, 4.038, 5.905], [4.321, 4.144, 11.991], [4.684, 6.781, 12.055], [8.594, 1.599, 10.448], [0.161, 3.307, 5.874], [8.515, 2.015, 5.701], [6.343, 5.433, 10.63], [1.25, 0.095, 12.111], [0.657, 1.779, 10.296], [3.316, 2.53, 10.034], [10.332, 3.468, 14.117], [6.101, 1.578, 8.978], [7.073, 1.446, 6.131], [10.377, 5.223, 7.626], [4.625, 1.343, 8.329], [3.629, 8.592, 5.985], [8.652, 4.83, 9.642], [6.535, 8.962, 5.981], [9.963, 1.967, 6.404], [4.356, 5.309, 8.245], [2.428, 2.392, 12.423], [9.2, 5.596, 5.306], [3.824, 2.64, 11.592], [3.011, 10.498, 10.085], [4.764, 8.356, 11.535], [9.819, 10.11, 9.27], [1.372, 5.433, 5.353], [4.016, 4.548, 5.234], [2.956, 5.472, 7.447], [5.168, 4.098, 7.521], [2.117, 0.875, 7.85], [10.417, 2.532, 12.746], [3.246, 7.139, 5.413], [9.157, 5.873, 8.479], [6.355, 4.678, 14.213], [4.195, 7.364, 23.766], [6.144, 9.822, 18.233], [0.698, 10.179, 23.721], [6.205, 0.689, 19.675], [8.262, 0.137, 16.081], [0.697, 3.559, 22.231], [4.198, 8.81, 22.244], [5.798, 9.166, 15.177], [5.949, 4.974, 21.749], [2.4, 9.545, 19.397], [5.643, 7.47, 17.398], [7.059, 4.86, 17.692], [4.196, 3.558, 22.233], [8.074, 1.108, 19.646], [0.814, 3.339, 20.041], [5.949, 10.224, 21.759], [0.696, 4.924, 23.706], [7.694, 10.178, 23.72], [7.699, 4.925, 23.706], [2.447, 4.972, 21.75], [7.67, 3.565, 20.143], [1.85, 9.789, 17.441], [1.376, 8.035, 16.551], [7.694, 2.12, 23.762], [5.816, 9.271, 12.306], [7.694, 7.365, 23.765], [8.703, 3.603, 14.373], [5.946, 6.22, 23.336], [5.925, 7.936, 19.348], [4.195, 2.118, 23.764], [0.697, 8.812, 22.246], [9.379, 2.865, 19.223], [7.185, 9.084, 16.523], [2.447, 2.444, 21.949], [9.447, 7.698, 21.954], [7.697, 8.811, 22.245], [9.445, 10.224, 21.764], [6.15, 4.739, 19.522], [5.946, 7.697, 21.953], [2.446, 10.225, 21.762], [9.446, 6.219, 23.336], [9.445, 0.977, 23.345], [2.446, 6.22, 23.336], [4.74, 6.224, 19.423], [8.506, 6.322, 17.868], [0.697, 2.12, 23.761], [9.312, 9.864, 19.577], [5.946, 0.973, 23.343], [2.446, 4.83, 18.423], [9.751, 6.615, 14.788], [7.984, 7.166, 15.899], [4.564, 1.876, 15.24], [10.415, 6.544, 16.766], [4.375, 3.57, 20.089], [7.353, 6.488, 19.602], [9.446, 2.445, 21.951], [4.201, 10.176, 23.718], [2.196, 7.482, 18.486], [4.198, 4.924, 23.706], [9.09, 2.69, 17.311], [4.459, 4.893, 16.341], [0.599, 8.986, 20.126], [3.807, 6.248, 17.584], [9.447, 4.972, 21.749], [5.945, 2.445, 21.95], [7.695, 3.56, 22.232], [2.447, 7.698, 21.954], [9.711, 4.998, 18.781], [2.691, 2.85, 19.278], [2.446, 0.975, 23.344], [7.467, 9.135, 20.228], [0.697, 7.365, 23.765], [10.408, 0.935, 18.862], [7.061, 0.799, 11.792], [4.222, 8.869, 20.079], [2.873, 3.517, 15.369], [0.669, 2.651, 15.217], [10.167, 1.061, 16.543], [0.374, 8.195, 14.781], [3.29, 0.877, 19.422], [5.657, 1.962, 18.197], [1.062, 5.839, 19.659], [4.558, 10.482, 13.822], [8.826, 8.488, 18.118], [3.054, 7.276, 15.961], [6.351, 3.354, 16.123], [2.735, 2.412, 17.342], [0.394, 4.999, 14.16], [4.15, 0.834, 17.046], [5.642, 6.707, 14.981]]}, "structure_after_r2SCAN": {"cell_angstrom": [10.5, 10.5, 29.0], "elements": "O Si Si O Si Si O O O O O O O O Si Si O Si O O Si O Si O O O O O O O O O Si Si Si Si O Si O O O O O O O O O Si Si Si O O Si O Si Si Si O O Si O Si O O O O O O O O Si O O O O Hf O Hf Hf O O Hf O O Hf O O O O O O O O O Hf O O O O Hf Hf O Hf Hf Hf O O Hf O Hf O O Hf Hf Hf O Hf O Hf Hf O Hf O O O O O O O O O O O O Hf O O Hf O O Hf Hf O O O Bi O Ca O Bi O O O Bi Ca O O Ca O O Bi Ca", "tags": "001111010100100111101010100001111000001110011111100001000101111000001001212112212111211222221112121212211222212222211212111111122121111222211212111111111111111111", "positions_angstrom": [[3.792, 8.636, 7.621], [7.759, 6.128, 5.888], [9.782, 1.199, 9.455], [8.222, 5.518, 13.34], [0.135, 8.691, 8.956], [2.162, 9.51, 11.037], [2.529, 9.743, 5.692], [3.939, 5.284, 9.793], [0.84, 8.974, 7.495], [9.705, 7.345, 8.981], [9.82, 1.981, 8.024], [0.315, 0.647, 6.004], [1.224, 8.51, 10.178], [5.934, 2.507, 5.598], [5.158, 8.145, 8.362], [7.471, 4.1, 13.429], [7.521, 3.426, 11.906], [3.2, 1.151, 9.045], [4.836, 1.476, 12.245], [5.305, 6.587, 7.98], [0.97, 1.552, 11.884], [7.894, 6.068, 7.499], [4.791, 5.318, 11.16], [7.062, 10.428, 5.552], [6.416, 3.03, 9.629], [6.581, 5.103, 5.44], [7.075, 1.338, 7.75], [5.059, 8.904, 5.315], [7.426, 7.683, 5.479], [5.034, 8.236, 9.948], [3.308, 8.794, 11.966], [6.158, 0.38, 10.053], [7.352, 4.114, 10.406], [0.003, 4.905, 6.027], [1.467, 10.311, 6.777], [2.9, 5.617, 5.821], [6.392, 8.9, 7.62], [5.436, 4.038, 5.905], [4.24, 4.051, 11.992], [4.662, 6.67, 12.071], [8.526, 1.532, 10.364], [0.161, 3.307, 5.874], [8.515, 2.015, 5.701], [6.347, 5.344, 10.733], [1.298, -0.055, 12.07], [0.624, 1.687, 10.303], [3.276, 2.409, 10.107], [10.016, 2.886, 14.207], [6.095, 1.567, 8.97], [7.073, 1.446, 6.131], [10.377, 5.223, 7.626], [4.625, 1.343, 8.329], [3.629, 8.592, 5.985], [8.629, 4.821, 9.656], [6.535, 8.962, 5.981], [9.963, 1.967, 6.404], [4.356, 5.309, 8.245], [2.313, 2.311, 12.475], [9.2, 5.596, 5.306], [3.75, 2.525, 11.674], [3.047, 10.376, 10.018], [4.828, 8.234, 11.537], [9.829, 10.066, 9.263], [1.372, 5.433, 5.353], [4.016, 4.548, 5.234], [2.956, 5.472, 7.447], [5.168, 4.098, 7.521], [2.117, 0.875, 7.85], [10.257, 2.153, 12.747], [3.246, 7.139, 5.413], [9.157, 5.873, 8.479], [6.078, 4.144, 14.193], [3.742, 6.529, 23.758], [5.694, 9.026, 18.228], [0.244, 9.343, 23.713], [5.749, -0.131, 19.7], [7.792, -0.666, 16.039], [0.244, 2.723, 22.223], [3.744, 7.975, 22.236], [5.333, 8.415, 15.164], [5.496, 4.138, 21.742], [1.987, 8.741, 19.448], [5.237, 6.664, 17.4], [6.615, 4.068, 17.704], [3.743, 2.722, 22.225], [7.622, 0.293, 19.673], [0.354, 2.518, 20.014], [5.496, 9.388, 21.752], [0.243, 4.089, 23.698], [7.242, 9.342, 23.712], [7.246, 4.09, 23.698], [1.994, 4.137, 21.742], [7.229, 2.746, 20.134], [1.476, 9.049, 17.5], [1.067, 7.312, 16.608], [7.241, 1.285, 23.754], [5.891, 9.142, 12.297], [7.241, 6.53, 23.757], [8.372, 3.002, 14.324], [5.493, 5.385, 23.328], [5.512, 7.126, 19.357], [3.742, 1.283, 23.756], [0.244, 7.977, 22.238], [8.899, 2.042, 19.166], [6.722, 8.282, 16.513], [1.994, 1.608, 21.941], [8.994, 6.862, 21.946], [7.244, 7.976, 22.237], [8.992, 9.389, 21.756], [5.708, 3.901, 19.526], [5.493, 6.862, 21.945], [1.993, 9.389, 21.754], [8.993, 5.384, 23.328], [8.992, 0.141, 23.337], [1.993, 5.384, 23.328], [4.325, 5.41, 19.434], [8.045, 5.535, 17.88], [0.244, 1.285, 23.753], [8.86, 9.065, 19.578], [5.493, 0.138, 23.335], [2.018, 4.01, 18.394], [9.413, 6.015, 14.893], [7.591, 6.404, 15.932], [4.24, 1.232, 15.323], [10.043, 5.897, 16.879], [3.92, 2.757, 20.085], [6.926, 5.666, 19.616], [8.993, 1.61, 21.943], [3.748, 9.341, 23.71], [1.84, 6.697, 18.518], [3.745, 4.088, 23.698], [8.555, 1.857, 17.26], [4.049, 4.13, 16.317], [0.152, 8.187, 20.112], [3.41, 5.444, 17.606], [8.994, 4.137, 21.741], [5.492, 1.609, 21.942], [7.242, 2.724, 22.224], [1.994, 6.863, 21.946], [9.265, 4.149, 18.705], [2.25, 2.027, 19.281], [1.993, 0.14, 23.336], [7.016, 8.329, 20.233], [0.244, 6.529, 23.757], [9.93, 0.131, 18.784], [7.044, 0.788, 11.807], [3.811, 8.06, 20.086], [2.444, 2.771, 15.446], [0.236, 1.922, 15.267], [9.684, 0.258, 16.493], [0.036, 7.582, 14.886], [2.902, 0.071, 19.441], [5.239, 1.179, 18.248], [0.598, 4.988, 19.602], [4.499, 10.091, 13.805], [8.309, 7.705, 18.148], [2.715, 6.508, 15.976], [5.974, 2.686, 16.061], [2.308, 1.587, 17.356], [0.101, 4.388, 14.402], [3.774, 0.073, 17.058], [5.012, 6.045, 14.946]]}, "run_times": ["melt and quench of 2 cells with the learned potential PET-MAD, 64 runs (162 atoms): 3,067 to 6,773 s each on 4 vCPUs (AMD EPYC, Intel Xeon).", "r²SCAN relaxation, 128 runs (162 atoms): 112 to 903 s each on 16 vCPUs (AMD EPYC, Intel Xeon).", "HSE06 single point, 4 runs (162 atoms): 463 to 796 s each on 16 vCPUs (AMD EPYC)."]}